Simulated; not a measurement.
{"formula": "Co3RhPt4", "space_group": "Pmma", "property": "magnetic ground state among collinear orders", "method": {"name": "r²SCAN", "program": "dft", "known_error": "On metals of V to Ni other than oxides and halides in our tests, it told rightly whether a magnet has a net moment or is an antiferromagnet in 82 of 96, made strong magnets' net moments 14% too large on average, and gave moments to 13 of 22 that have no magnetic order. Its competing phases and elements may have used any of our builds. Put on one zero, their energies agreed within 0.13 meV per atom in nine of ten, but about one magnetic run in fifty ended in another state."}, "notes": ["The moments are spins alone, and a site's is that within a sphere whose radius is about 0.4 of its atom's shortest bond.", "A label such as Co1 counts that element's sites, in the structure's order.", "The values with spin–orbit coupling rest on a further run, with no atom moved and the spins started along c. All the others leave it out.", "Moments that are too large can reverse the polarisation's sign, as they do in iron.", "r²SCAN puts the magnetic metals Cr, Fe and Co too low in energy beside many of their compounds, so one that has been made can seem unstable, most of all where that element is among its competing phases.", "In our tests r²SCAN made most magnetic metals' net moments too large, a few by over half. A weak moment can be several times too large, and even a large one may not be real.", "The magnetic orders were compared without spin–orbit coupling, which is strong on Rh, and can change which is lowest."], "caution": "Some of these results are doubtful; see the notes after them.", "values": {"magnetic_order": "ferromagnetic", "kind_of_order_is_decided_in_this_method": true, "net_moment_μB_per_formula_unit": 8.61, "magnetisation_T": 0.91, "site_moments_μB": {"Co1": 2.21, "Co2": 2.24, "Co3": 2.27, "Rh": 0.84, "Pt1": 0.39, "Pt2": 0.37}, "spin_polarisation_at_fermi_level_percent": -41, "with_spin_orbit": {"sizes_of_spin_moments_μB": {"Co": 2.24, "Rh": 0.8, "Pt": 0.37}, "net_spin_moment_μB_per_formula_unit": 8.55}, "without_it_on_the_same_k_points": {"sizes_of_spin_moments_μB": {"Co": 2.26, "Rh": 0.87, "Pt": 0.39}, "net_spin_moment_μB_per_formula_unit": 8.74}, "list_of_orders": [{"order": "parallel spins", "energy_meV_per_magnetic_atom": 0}, {"order": "spins opposed in none of the Co3–Rh pairs at 2.66 Å, none of the Co1–Rh pairs at 2.68 Å, none of the Co2–Co3 pairs at 2.68 Å and all of the Co1–Co2 pairs at 3.85 Å", "energy_meV_per_magnetic_atom": 72}, {"order": "spins opposed in none of the Co3–Rh pairs at 2.66 Å, half of the Co1–Rh pairs at 2.68 Å, half of the Co2–Co3 pairs at 2.68 Å and none of the Co1–Co2 pairs at 3.85 Å (0.4 μB on Rh)", "energy_meV_per_magnetic_atom": 92}, {"order": "spins opposed in all of the Co3–Rh pairs at 2.66 Å, none of the Co1–Rh pairs at 2.68 Å, none of the Co2–Co3 pairs at 2.68 Å and none of the Co1–Co2 pairs at 3.85 Å (0.2 μB on Rh)", "energy_meV_per_magnetic_atom": 118}]}, "structure": {"cell": {"a": 8.767, "b": 5.369, "c": 4.682}, "sites": [["Co", "2a", 0, 0, 0], ["Co", "2e", 0.25, 0, 0.3248], ["Co", "2f", 0.25, 0.5, 0.3234], ["Rh", "2b", 0, 0.5, 0], ["Pt", "4h", 0, 0.2463, 0.5], ["Pt", "4k", 0.25, 0.2497, 0.8349]], "relaxed_in": "r²SCAN", "starting_structure": "a calculated one from the Alexandria database"}, "ground_state": {"method": "r²SCAN", "program": "dft", "energy_above_hull_meV_per_atom": 26}, "notes_on_the_results": {"notes": ["By their coarse meshes of k-points, the list's energies can be several meV off.", "The polarisation is averaged over about 0.1 eV, and is negative since it favours the minority spin.", "This is the lowest state found from 40 collinear starts. The list's distances and energies, per Co, are from rougher runs with fewer k-points, on the structure relaxed from parallel spins. With the two compared states relaxed and with the full k-points, the best other state lies 70 meV per Co higher. The list leaves out further states, from +96 up."]}}